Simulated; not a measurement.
{"film": "amorphous InGaZnO₄ of low density (4.75 g/cm³)", "defect": "an oxygen vacancy", "method": "Plane-wave PAW DFT in VASP 6.6.1, with the potentials In_d, Ga_d_GW, Zn, O and H, at 450 eV, in a periodic amorphous cell of about 72 metal atoms, made self-consistent at the one k-point (¼, ¼, ¼). Each run begins with a rough one in PBEsol, which in a charged cell gives a BRMIX warning, as it starts from neutral atoms. Every run is a single point at a structure that r²SCAN relaxed in our DFT code, in a cell that a learned potential had quenched. A defect's structure is a minimum from a search about one site. It needn't be the lowest there, nor its charge the stable one. The cell has one defect for about 100 O, and a uniform background cancels any charge. Its O are matched to the perfect film's by the least movement, which also names any vacant site, and a distance from the defect is from the nearest of that site and its H. The O K edge is the absorption of X-rays by one O's 1s electron, in the dipole approximation, as the mean of three polarisations. The cell is made self-consistent, without spin, with a whole 1s electron or half of one taken from that O and from the cell, in the meta-GGA r²SCAN or LAK. With that density held, the empty levels are found at four special k-points. A line's energy is its level, plus the cost in total energy of the whole hole in the same functional, plus one constant for each method, which puts crystalline ZnO's highest peak at 537.6 eV, the median of seven published spectra, which span 1.1 eV. Lines are Gaussians, 1 eV wide at half height, and there are no vibrations or excitations of a second electron. Everything is for 528 to 548 eV. The edge is where the cross-section first reaches 0.25 Mb, the mean energy is weighted by it, and a peak is a maximum that stands out by 3% of the highest. An initial-state shift is the depth of r²SCAN's 1s level with no hole, less the mean in the perfect cell. For that, the levels of the half of the atoms that lie furthest from the defect are aligned with the perfect cell's. The O is the hydroxyl's, or at a vacancy the one within 4 Å whose level the vacancy changes most, up or down. It's compared with the O at the same site of the perfect film. A film's spectrum would be the mean over all its O. In, Ga and Zn count as bonded to O within 2.65, 2.35 and 2.5 Å, and to H within 2.45, 2.2 and 2.25, and H to O within 1.3.", "film's_making": "The film is modelled by 8 cubic, periodic and stoichiometric cells of 168 atoms, with no surface and no hydrogen of their own. A learned potential cooled each from a melt, at 10 K/ps from 1,900 to 700 K, in a swollen box that it then released, which left it less dense, with wider voids. r²SCAN relaxed the cells to zero pressure, though a cube keeps a shear stress of about 1 GPa, and aged them: it put a vacancy (neutral, and +2) or a proton at each O, or a hydride beside each metal atom, relaxed, undid that and relaxed again, and kept any form that was over 0.04 eV lower with no O–O or metal–metal bond. A wider search can still find lower ones. A sputtered or ALD film isn't made so, and its structure may differ.", "known_errors": "At three sites in r²SCAN with a whole hole, a 3×3×3 mesh in place of the four k-points changed the cross-section by 1% on average, and moved the edge and peaks by at most 0.1 eV, though a faint peak can come or go. No larger cell was tried, and no second code has repeated a spectrum.", "lab_check": "Six measured peaks of crystalline β-Ga₂O₃, In₂O₃ and Mg(OH)₂ were compared with our nearest ones. On the scale that we had fixed beforehand, from the highest peaks of ZnO and MgO, r²SCAN's with a whole hole were 1.0 eV off on average, or 30% of the peaks' spacing, which misses our bar of 15%. That matched different peaks of MgO, so after seeing the spectra we set the scale here on ZnO alone. On it the miss is 0.5 eV (15%) with a whole hole in either functional, which is no fresh test. Half a hole does as well on the oxides, but gives no separate first peak in the hydroxide. The heights weren't checked, and we found no measured spectrum of a film like these or of a defect.", "series": "O K edges: oxygen vacancies in amorphous InGaZnO₄ of low density (4.75 g/cm³)", "cell": {"name": "cell 2, site 107", "atoms_with_no_defect": "In24 Ga24 Zn24 O96", "side_Å": 13.91, "film's_density_g/cm³": 4.75}, "charge": "0", "metals_about_the_vacant_site_in_the_perfect_film": "InZn2", "atoms_within_4_Å_of_the_defect_or_described_below,_by_their_numbers_in_this_cell,_xyz_in_Å": "the vacant site: 0.00 0.00 0.00; In 7: -0.92 1.26 1.23; Zn 67: 1.58 1.22 0.86; Zn 64: -0.77 -2.44 0.06; O 111: 0.33 -2.28 1.62; O 112: -2.52 1.33 -0.16; O 140: 2.52 -1.55 -0.19; O 115: -2.18 -1.72 1.19; Ga 29: 2.07 -1.73 1.57; O 105: -0.94 0.09 3.10; Ga 33: -1.10 -1.64 2.67; O 150: 2.99 1.50 -0.31; O 136: 2.64 -0.01 2.11; O 84: 1.07 -1.15 -3.05; O 151: -1.07 -2.88 -1.67; Ga 44: 2.43 -1.75 -2.02", "about_this_form": ["The film doesn't go back once this defect is undone, so its changes include a lasting rearrangement."], "O": "atom 84", "is": "the most changed O within 4 Å", "neighbours_(and_how_many_O_each_metal_has)": "Ga at 1.81 Å (4 O), In at 2.04 Å (4 O), Zn at 2.40 Å (5 O)", "from_the_defect_Å": 3.43, "in_the_perfect_film": "Ga at 1.85 Å (4 O), Zn at 2.01 Å (3 O), In at 2.06 Å (4 O)", "moved_from_there_Å": 0.74, "initial-state_shift_in_r²SCAN_eV": -0.72, "of_which_the_change_from_the_perfect_film_eV": -0.62, "absorption_in_the_perfect_film": {"cross-section_in_Mb_at_every_0.5_eV_from_528_eV": {"r²SCAN, whole hole": "0.00 0.00 0.00 0.00 0.00 0.04 0.13 0.21 0.36 0.61 0.74 0.69 0.71 0.84 0.99 1.04 0.92 0.81 0.79 0.81 0.77 0.67 0.60 0.55 0.54 0.50 0.44 0.38 0.34 0.31 0.31 0.32 0.31 0.30 0.31 0.33 0.36 0.36 0.37 0.37 0.38", "r²SCAN, half a hole": "0.00 0.00 0.00 0.00 0.01 0.06 0.13 0.23 0.41 0.55 0.57 0.58 0.68 0.85 1.00 0.99 0.95 0.98 1.04 1.09 1.03 0.91 0.81 0.77 0.74 0.67 0.61 0.53 0.44 0.40 0.40 0.40 0.38 0.37 0.37 0.38 0.39 0.39 0.41 0.42 0.42", "LAK, whole hole": "0.00 0.00 0.00 0.00 0.01 0.06 0.14 0.22 0.41 0.62 0.67 0.62 0.73 0.91 1.03 1.03 0.89 0.77 0.74 0.75 0.71 0.60 0.54 0.53 0.53 0.50 0.43 0.38 0.34 0.32 0.32 0.32 0.30 0.30 0.31 0.34 0.36 0.36 0.36 0.36 0.36"}, "peaks_in_eV_(and_Mb)": {"r²SCAN, whole hole": "533.0 (0.74), 535.3 (1.04)", "r²SCAN, half a hole": "535.1 (1.02), 537.5 (1.09)", "LAK, whole hole": "532.8 (0.68), 535.2 (1.05)"}, "edge_eV": {"r²SCAN, whole hole": 531.68, "r²SCAN, half a hole": 531.56, "LAK, whole hole": 531.61}, "mean_energy_eV": {"r²SCAN, whole hole": 538.31, "r²SCAN, half a hole": 538.64, "LAK, whole hole": 538.27}}, "absorption_with_the_defect": {"cross-section_in_Mb_at_every_0.5_eV_from_528_eV": {"r²SCAN, whole hole": "0.00 0.00 0.00 0.01 0.07 0.20 0.30 0.44 0.59 0.67 0.66 0.62 0.68 0.89 1.00 0.95 0.81 0.68 0.64 0.61 0.57 0.57 0.54 0.50 0.49 0.43 0.37 0.38 0.39 0.36 0.34 0.33 0.33 0.32 0.32 0.33 0.34 0.35 0.37 0.40 0.41", "r²SCAN, half a hole": "0.00 0.00 0.00 0.02 0.08 0.16 0.29 0.47 0.58 0.61 0.59 0.58 0.71 0.90 1.00 1.06 1.00 0.92 0.92 0.84 0.76 0.73 0.71 0.70 0.63 0.52 0.50 0.50 0.47 0.44 0.43 0.40 0.37 0.36 0.37 0.38 0.37 0.38 0.41 0.42 0.42", "LAK, whole hole": "0.00 0.00 0.00 0.02 0.10 0.21 0.31 0.45 0.58 0.65 0.64 0.64 0.76 0.95 1.00 0.90 0.74 0.65 0.62 0.57 0.54 0.52 0.47 0.46 0.46 0.40 0.37 0.39 0.39 0.35 0.33 0.32 0.31 0.32 0.33 0.34 0.33 0.34 0.37 0.38 0.39"}, "peaks_in_eV_(and_Mb)": {"r²SCAN, whole hole": "532.7 (0.68), 535.0 (1.00)", "r²SCAN, half a hole": "532.5 (0.61), 535.5 (1.06)", "LAK, whole hole": "534.9 (1.00)"}, "edge_eV": {"r²SCAN, whole hole": 530.73, "r²SCAN, half a hole": 530.88, "LAK, whole hole": 530.7}, "mean_energy_eV": {"r²SCAN, whole hole": 538.08, "r²SCAN, half a hole": 538.31, "LAK, whole hole": 538.01}}, "change_from_the_perfect_film_eV": {"edge": {"r²SCAN, whole hole": -0.95, "r²SCAN, half a hole": -0.68, "LAK, whole hole": -0.9}, "mean energy": {"r²SCAN, whole hole": -0.23, "r²SCAN, half a hole": -0.33, "LAK, whole hole": -0.26}}, "run_times": ["r²SCAN ground state, with core levels and field gradients, in VASP, 2 runs (167 to 168 atoms): 542 to 594 s each on 16 vCPUs (Intel Xeon).", "r²SCAN single point with a core hole, and its absorption at that density, in VASP, 2 runs (167 to 168 atoms): 2,515 to 2,865 s each on 16 vCPUs (AMD EPYC, Intel Xeon).", "r²SCAN single point with half a core hole, and its absorption at that density, in VASP, 2 runs (167 to 168 atoms): 2,453 to 2,803 s each on 16 vCPUs (AMD EPYC, Intel Xeon).", "LAK single point with a core hole, and its absorption at that density, in VASP, 2 runs (167 to 168 atoms): 2,356 to 3,521 s each on 16 vCPUs (Intel Xeon).", "LAK ground state, with core levels and field gradients, in VASP, 2 runs (167 to 168 atoms): 690 to 1,141 s each on 16 vCPUs (AMD EPYC, Intel Xeon)."]}